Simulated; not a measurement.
{"formula": "HfSnO4", "space_group": "I-4m2", "property": "elastic stiffness", "method": {"name": "r²SCAN, from the stresses under strains of about 1% with the atoms relaxed, at 0 K", "program": "dft", "known_error": "In our tests of r²SCAN on semiconductors and insulators without moments, the bulk modulus was typically 6% from the measured one (167 crystals), and the shear modulus 4%, mostly too high (57)."}, "notes": ["The constants are the independent ones, in Voigt's notation, with x along a and y in the plane of a and b.", "The first three moduli are a polycrystal's, as Hill's means of Reuss's and Voigt's bounds, and they give the sound speeds and the Debye temperature. The hydrostatic bulk modulus is a single crystal's, in the limit of zero pressure. The minimum conductivity is Cahill's estimate of what vibrations alone would carry in the same solid fully disordered, at high temperature, and isn't the crystal's.", "An elastically stable crystal can still have unstable vibrations.", "The values leave out spin–orbit coupling.", "The remaining notes are on the crystal's structure and ground state.", "The gap in r²SCAN is typically 20 to 30% too narrow, by our tests."], "values": {"bulk_modulus_GPa": 183, "shear_modulus_GPa": 48.8, "young_modulus_GPa": 134, "poisson_ratio": 0.38, "elastically_stable": true, "elastic_constants_GPa": {"C11": 337, "C12": 98.5, "C13": 139, "C33": 235, "C44": 29.5, "C66": 40.0}, "density_g_per_cm3": 7.2, "hydrostatic_bulk_modulus_GPa": 182, "bulk_modulus_bounds_GPa": [182, 185], "shear_modulus_bounds_GPa": [42.3, 55.3], "universal_anisotropy_index": 1.6, "bulk_over_shear_modulus": 3.76, "young_moduli_along_x_y_z_GPa": [254, 254, 147], "linear_compressibilities_along_x_y_z_per_TPa": [1.51, 1.51, 2.48], "longitudinal_sound_speed_km_per_s": 5.87, "transverse_sound_speed_km_per_s": 2.6, "mean_sound_speed_km_per_s": 2.94, "debye_temperature_K": 364, "minimum_lattice_thermal_conductivity_W_per_m_K": 1.1}, "structure": {"cell": {"a": 3.962, "c": 10.615}, "sites": [["Hf", "2a", 0, 0, 0], ["Sn", "2c", 0, 0.5, 0.25], ["O", "4e", 0, 0, 0.202], ["O", "4f", 0, 0.5, 0.0521]], "relaxed_in": "r²SCAN", "starting_structure": "a calculated one from the Alexandria database"}, "ground_state": {"method": "r²SCAN", "program": "dft", "energy_above_hull_meV_per_atom": 75, "magnetic_order": "none"}, "notes_on_the_results": {"notes": ["The remaining notes are on the crystal's structure and ground state.", "Another structure of this formula, one from Alexandria in space group I4_1md, lies 26 meV per atom below the crystal."]}, "run_times": {"this_property": ["r²SCAN relaxation in a fixed cell for the elastic constants, 5 runs (6 atoms, 200 k-points): from 8 s (1 step) to 21 s (5 steps) on 4 vCPUs (AMD EPYC), summing to 68 s."]}}